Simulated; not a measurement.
{"formula": "Cs2PuO3", "space_group": "Cmc2_1", "property": "band gap", "method": {"name": "HSE06, without phonons or spin–orbit coupling", "program": "dft", "known_error": "We have no test on such magnets, and in our tests on four magnetic dioxides of actinides HSE06 missed the measured gap by 0.3 eV on average."}, "notes": ["The least direct gap is taken within one spin.", "HSE06's band edges were sought on its k-mesh, at points where the ground state's bands lie at or near their edges, and where its own levels pointed to a narrower gap. So a place that symmetry doesn't fix is usually taken from those bands, and is only rough.", "Spin–orbit coupling, which is left out, splits a partly filled f shell, and may change this gap markedly.", "Coordinates of k are in the reciprocal axes of the conventional cell.", "The remaining notes are on the crystal's structure and ground state.", "A partly filled 5f shell has several states in r²SCAN, and a calculation can end in one that is up to 0.1 eV per atom above the lowest, with another gap and another ranking of the magnetic orders.", "r²SCAN puts the filled 5f levels of plutonium too high and the empty ones too low, so the real gap may be much wider than r²SCAN's, as it was by 1.5 to 2 eV in our tests of three dioxides.", "r²SCAN can choose the wrong magnetic order, or give one to a crystal that really has none."], "caution": "The crystal's structure or ground state is in some doubt; see the notes after the results.", "values": {"band_gap_eV": 3.15, "gap_type": "indirect, but nearly direct", "valence_top_at": "zone-boundary point k = (1, 0, 0)", "conduction_bottom_at": "zone-boundary point k = (0.5, 0.5, 0)", "least_direct_gap_eV": 3.17, "least_direct_gap_at": "near k = (0.83, 0.33, 0)", "band_gap_with_spin_orbit_eV": null}, "structure": {"cell": {"a": 11.579, "b": 7.613, "c": 6.507}, "sites": [["Cs", "8b", 0.164, 0.1388, 0], ["Pu", "4a", 0, 0.4172, 0.4637], ["O", "4a", 0, 0.1542, 0.4108], ["O", "8b", 0.1194, 0.4846, 0.7249]], "relaxed_in": "r²SCAN", "starting_structure": "a calculated one from the Alexandria database"}, "ground_state": {"method": "r²SCAN", "program": "dft", "energy_above_hull_meV_per_atom": 0, "band_gap_eV": 1.36, "band_gap_with_spin_orbit_eV": 1.35, "magnetic_order": "ferrimagnetic"}, "notes_on_the_results": {"notes": ["Both edges belong to the spin of the positive moments.", "HSE06 with spin–orbit coupling isn't set up here for magnets. The change that the coupling makes in r²SCAN would leave a gap of 3.15 eV, but what it does to this partly filled shell there needn't hold in HSE06.", "The remaining notes are on the crystal's structure and ground state.", "The ground state's moments on plutonium are the spins alone, without the orbital moments that spin–orbit coupling brings. The real moments on plutonium, and their order, may be quite different, or they may vanish.", "Its opposed Pu moments are equal, as in an antiferromagnet, and it counts as ferrimagnetic only because the cell that was calculated lacks the symmetry that relates their sites in the structure that is given.", "A distortion to a lower symmetry strains the crystal by up to 0.5% and shifts atoms by up to 0.05 Å, which is averaged out in the structure that is given."]}, "run_times": {"this_property": ["HSE06 single point with band energies, 2 runs (12 atoms, 24 k-points, bands at 5 k-points, spin-polarised): 7.7 to 10 min each on 16 vCPUs (Intel Xeon).", "PBEsol+U single point, 2 runs (12 atoms, 12 k-points, spin-polarised): 19 to 98 s each on 4 vCPUs (Intel Xeon).", "PBEsol+U search for the lowest filling of the orbitals (12 atoms, 12 k-points, spin-polarised, light settings): 88 s on 4 vCPUs (Intel Xeon).", "Together these used 5.0 vCPU-hours."]}}